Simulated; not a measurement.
{"formula": "Ba8In8O19", "space_group": "Cm", "property": "Pockels effect", "method": {"name": "r²SCAN perturbation theory for χ⁽²⁾, the Raman tensors, the Born charges and the vibrations at Γ, in a clamped cell at 0 K and at low optical frequency", "program": "The DFT code, with our own scripts for combining those by Veithen, Gonze and Ghosez's formula", "known_error": "In our tests on ten bulk crystals with gaps over 1.5 eV in r²SCAN, a main entry was typically 16% from the measured one and 0.6 to 1.3 times it, but three or four times off against films of AlN and GaN, and other entries were rougher."}, "notes": ["r is in Voigt's notation, with x along a, y along b and z normal to both. Symmetry gives the entries that aren't listed, and all change sign in the inverted crystal.", "Each largest value is over all polarisations of the light and directions of the field. The field's sense, which isn't given, is the one that makes r positive, and its parts' signs follow that.", "A field E changes the refractive index n by −n³rE/2.", "A direction in square brackets is a lattice vector's.", "The electrons' and the ions' parts are given for the six largest entries only.", "The remaining notes are on the crystal's structure and ground state.", "The gap of an oxide of Zn, Cd, In or tetravalent Sn in r²SCAN is often half the real one."], "values": {"largest_r_pm_per_V": 3.63, "largest_n3r_pm_per_V": 33.2, "largest_n3r_over_the_permittivity_along_the_field_pm_per_V": 1.69, "of_the_largest_r": {"light_polarised": "at θ = 41° from z and φ = 0° from x", "field": "along [101]", "electrons_part_pm_per_V": 0.56, "ions_part_pm_per_V": 3.07, "clamped_permittivity_along_the_field": 19.7, "vibrations_that_give_most": [{"frequency_cm-1": 118, "part_pm_per_V": 1.29, "kinetic_energy": "46% on Ba, 32% on In and 22% on O"}, {"frequency_cm-1": 181, "part_pm_per_V": 0.84, "kinetic_energy": "66% on O and 29% on In"}]}, "r_pm_per_V": {"r13": -1.63, "r33": -1.62, "r51": -1.6, "r21": 1.38, "r31": -1.29, "r23": 1.28, "r53": -0.98, "r42": 0.91, "r11": -0.51, "r62": 0.37}, "electrons_parts_pm_per_V": {"r13": -0.4, "r33": -0.23, "r51": -0.38, "r21": 0.14, "r31": -0.09, "r23": 0.25}, "ions_parts_pm_per_V": {"r13": -1.23, "r33": -1.39, "r51": -1.22, "r21": 1.23, "r31": -1.2, "r23": 1.03}, "refractive_indices_for_light_polarised": {"at θ = 86° from z and φ = 180° from x": 2.056, "at θ = 4° from z and φ = 0° from x": 2.11, "along b": 2.119}}, "structure": {"cell": {"a": 8.632, "b": 16.593, "c": 8.498, "beta": 91.66}, "sites": [["Ba", "4b", 0, 0.1372, 0], ["Ba", "4b", -0.0008, 0.36, 0.5024], ["Ba", "4b", 0.0183, 0.3614, 0.9884], ["Ba", "4b", 0.0235, 0.1454, 0.4871], ["In", "2a", 0.2398, 0, 0.7801], ["In", "2a", 0.3007, 0, 0.2261], ["In", "2a", 0.7503, 0, 0.3308], ["In", "2a", 0.8013, 0, 0.6852], ["In", "4b", 0.2585, 0.2526, 0.2419], ["In", "4b", 0.2576, 0.2527, 0.7441], ["O", "2a", 0.0053, 0, 0.8278], ["O", "2a", 0.365, 0, 0.9926], ["O", "2a", 0.5077, 0, 0.3554], ["O", "4b", 0.0074, 0.2412, 0.7469], ["O", "4b", 0.008, 0.2595, 0.2471], ["O", "4b", 0.2162, 0.1133, 0.2605], ["O", "4b", 0.2198, 0.3883, 0.7602], ["O", "4b", 0.2604, 0.2583, 0.4926], ["O", "4b", 0.2619, 0.243, 0.9933], ["O", "4b", 0.275, 0.1144, 0.702], ["O", "4b", 0.2832, 0.39, 0.2181]], "relaxed_in": "r²SCAN", "starting_structure": "a calculated one from the Materials Project"}, "ground_state": {"method": "r²SCAN", "program": "dft", "energy_above_hull_meV_per_atom": 15, "magnetic_order": "none"}, "notes_on_the_results": {"notes": ["The electrons' response keeps r²SCAN's own gap, which is about 1.9 eV on its k-mesh, though a mesh can miss the band edges. The cell is clamped, as above its acoustic resonances, so the part that a piezoelectric strain adds is left out.", "The product n³r is largest for about the same light and field as r.", "The ratio of n³r to the clamped permittivity along the field is largest for about the same light and field as r."]}, "run_times": {"this_property": ["r²SCAN DFPT Raman tensors and χ⁽²⁾ with their ground state (35 atoms, 3×3×3 k-mesh, further k-points of its own for the field's response): 33 min on 16 vCPUs (Intel Xeon).", "r²SCAN DFPT Γ-point phonons, permittivity and Born charges with their ground state (35 atoms, 32 k-points, further k-points of its own for the field's response): 4.5 min on 16 vCPUs (AMD EPYC).", "Together these used 9.9 vCPU-hours."]}}